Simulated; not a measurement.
{"formula": "K3MnO4", "space_group": "I-42m", "property": "electronic permittivity and Born charges", "method": {"name": "HSE06 perturbation theory, with the ions held, on the structure from r²SCAN+U (U = 1.7 eV on Mn), in its magnetic order", "program": "dft", "known_error": "In our tests of HSE06 on 15 magnetic insulators, beside four in which it gave no value or didn't finish, the electronic permittivity was typically 6% from the measured one, and no crystal's mean error was much over 10%, except in two compounds of Eu, whose values were 20 and 51% too high."}, "notes": ["The indices and the reflectance, at normal incidence, hold well below the gap and above the vibrations, and the polarisability is by Clausius and Mossotti's relation. A single permittivity is a mean over directions, and the single index and the reflectance follow from the mean electronic permittivity. The principal indices are listed lowest first, and the birefringence is their spread.", "Tensors have x along a and y in the plane of a and b, and a Born tensor is that of the atom at its site's listed position, with a row for each direction of the field. An element's sites are numbered in the structure's order.", "The structure's stability wasn't tested in HSE06.", "The remaining notes are on the crystal's structure and ground state.", "A real form can lie above another if it is made at high pressure or temperature. DFT can also misrank two forms, as r²SCAN puts rutile above anatase, and hcp Co above bcc.", "In our tests on oxides, the gap in r²SCAN with a U missed measured ones by 0.5 eV on average, and was about as often too wide as too narrow.", "r²SCAN+U can choose the wrong magnetic order, or give one to a crystal that really has none."], "caution": "The crystal's structure or ground state is in some doubt; see the notes after the results.", "values": {"electronic_permittivity": 2.65, "refractive_index": 1.63, "principal_refractive_indices": [1.619, 1.632, 1.632], "birefringence": 0.013, "reflectance_below_the_gap": 0.057, "electronic_polarisability_Å3_per_formula_unit": 12.4, "electronic_permittivity_tensor": [[2.66, 0, 0], [0, 2.66, 0], [0, 0, 2.62]], "born_charges_e": [{"site": "K1", "mean": 1.25, "tensor": [[1.1, 0, 0], [0, 1.1, 0], [0, 0, 1.54]]}, {"site": "K2", "mean": 1.18, "tensor": [[1.29, 0.15, 0], [-0.15, 1.29, 0], [0, 0, 0.97]]}, {"site": "Mn", "mean": 3.05, "tensor": [[3.08, 0, 0], [0, 3.08, 0], [0, 0, 3.01]]}, {"site": "O", "mean": -1.67, "tensor": [[-1.69, -0.57, 0.62], [-0.57, -1.69, 0.62], [0.58, 0.58, -1.62]]}]}, "structure": {"cell": {"a": 6.497, "c": 6.925}, "sites": [["K", "2a", 0, 0, 0], ["K", "4d", 0, 0.5, 0.25], ["Mn", "2b", 0, 0, 0.5], ["O", "8i", 0.1516, 0.1516, 0.3599]], "relaxed_in": "r²SCAN+U (U = 1.7 eV on Mn)", "starting_structure": "a calculated one from the Materials Project"}, "ground_state": {"method": "r²SCAN+U", "program": "dft", "energy_above_hull_meV_per_atom": 67, "magnetic_order": "antiferromagnetic"}, "notes_on_the_results": {"notes": ["The remaining notes are on the crystal's structure and ground state.", "In a separate calculation of its elastic constants at 0 K, a strain lowered the structure's energy, so it came out mechanically unstable. These values are for it undistorted.", "The crystal lies 67 meV per atom above another structure of this formula, one built by analogy with a form of K₃CrO₄, in space group Pnma."]}, "run_times": {"this_property": ["HSE06 single point (16 atoms, 3×3×3 k-mesh, spin-polarised): 2.0 min on 16 vCPUs (AMD EPYC).", "HSE06 DFPT permittivity and Born charges with their ground state (16 atoms, 3×3×3 k-mesh, further k-points of its own for the field's response, spin-polarised): 2.3 min on 32 vCPUs (Intel Xeon).", "Together these used 1.8 vCPU-hours."]}}